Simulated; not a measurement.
{"formula": "Eu2CdTl", "space_group": "Fm-3m", "property": "Mössbauer parameters", "of": {"nucleus": "151Eu"}, "method": {"name": "r²SCAN", "program": "dft", "known_error": "In our tests its isomer shifts missed 26 measured ones by 1.3 mm/s on average, of a range of 14."}, "notes": ["The parameters are for atoms at rest. Velocities are for the γ ray of 21.54 keV. The coupling is eQVzz, for the ground level's tabulated quadrupole moment Q of +903 mb (Stone, IAEA, INDC(NDS)-0833, 2021).", "The isomer shift is against EuF₃, from the density at the nucleus by a straight line that is fitted to the measured shifts of 26 sites. It spreads the shifts of Eu(II) about half as widely again as they are measured. For Eu(III) it has held only in oxides and a fluoride. Beside Cl and Br, r²SCAN left that ion partly divalent, and its shift 4 mm/s too low. We haven't compared this nucleus's calculated couplings with measured ones.", "Spin–orbit coupling is left out, which can move the gradients at and beside Eu and Tl. In our tests it moved some heavy elements' by next to nothing, and Bi's in Bi₂Se₃ by over half.", "The gradients are those of the magnetic state, whose order, uneven filling of the orbitals or slight distortion can give a site a gradient or an asymmetry that the structure's symmetry forbids.", "In a metal, Eu that is really trivalent or of intermediate valence can come out too nearly divalent, with a shift that is several mm/s too low.", "The remaining notes are on the crystal's structure and ground state.", "r²SCAN puts Eu's filled 4f levels too high, which narrows the gap of a compound of divalent Eu or closes it, and its volume can be 5% too small.", "r²SCAN can choose the wrong magnetic order in a metal."], "caution": "The crystal's structure or ground state is in some doubt; see the notes after the results.", "values": {"sites": {"Eu": {"isomer_shift_mm_per_s": -8.1, "quadrupole_coupling_mm_per_s": 2.18, "Vzz_1e21_V_per_m2": 1.73, "asymmetry": 0, "Vzz_axis": "along ⟨100⟩"}}}, "structure": {"cell": {"a": 7.862}, "sites": [["Eu", "8c", 0.25, 0.25, 0.25], ["Cd", "4a", 0, 0, 0], ["Tl", "4b", 0.5, 0.5, 0.5]], "relaxed_in": "r²SCAN", "starting_structure": "a calculated one from the Materials Project"}, "ground_state": {"method": "r²SCAN", "program": "dft", "energy_above_hull_meV_per_atom": 0, "magnetic_order": "antiferromagnetic"}, "notes_on_the_results": {"notes": ["No hyperfine field is given, since in our tests at Eu and Gd its contact part was 3 to 8 times the whole measured field.", "The structure's symmetry would allow no gradient at Eu, but the magnetic order, or a distortion too slight to be shown, breaks that symmetry.", "The remaining notes are on the crystal's structure and ground state.", "In its magnetic order, a distortion strains the crystal by up to 1.0%, which is averaged out in the structure that is given."]}, "run_times": {"this_property": ["r²SCAN single point with electric field gradients, 2 runs (8 atoms, spin-polarised): 57 s (768 k-points) and 5.0 min (1,694 k-points) on 16 vCPUs (Intel Xeon)."]}}